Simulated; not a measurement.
{"material": "amorphous Al₀.₅Hf₀.₅O₁.₂₇N₀.₃₂ on GaN", "family": "amorphous insulators on GaN and silicon carbide", "design": {"channel": "GaN", "host": "Al", "guest": "Hf", "share": 0.5, "nitrogen": 0.2}, "what": "one cell of amorphous Al₀.₅Hf₀.₅O₁.₂₇N₀.₃₂", "formula": "Al22Hf22N14O56", "method": "Quenched from the melt with the learned potential PET-MAD, which also gave the vibrations, and relaxed with its cell in r²SCAN (our DFT code). The gap with vibrations is from one snapshot, so its difference from the gap at rest is noisy. A gap is at Γ. It passes over one filled level for every 20 anions, and up to as many empty ones that are spread over fewer than ten atoms. The optical permittivity is from r²SCAN in VASP.", "check_against_measurements": {"summary": "Barriers for holes were compared with 18 photoemission values from three groups, mostly of simple oxides on GaN. A change of insulator within one group's values was 0.63 eV off, against 1.03 eV for predicting no change, but among the metal oxides alone it was hardly better than predicting no change. Barriers for electrons failed the same check (1.6 eV off, no better than no change), and oxynitrides, the interface's own dipole and the other properties are unchecked.", "properties": {"barrier for holes": {"bar": "missed, with an error in a change of 0.63 eV, where 0.5 was allowed and predicting no change gives 1.03", "least_change_taken_as_resolved": "0.65 eV"}}, "failed": {"barrier for electrons": "an error in a change of 1.63 eV, against a bar of 0.50 and 1.60 for predicting no change"}}, "known_limit": "Against 12 measured cases on GaN and SiC, ten of this method's conduction edges were within about 0.8 eV, as often high as low. MgO's was about 3 eV too low, and that of an oxide of Al and Ti 1.5 eV too high. So a change in the barrier for electrons between insulators was no better than predicting none.", "caveats": ["By our own rule, a cell is partly crystallised if its cations' strongest Bragg peak is over half a perfect crystal's. Glassy ones have 0.15 to 0.4 of it, and some lie between.", "The hybrid's gaps of these glasses can miss those of real films by about 2 eV either way. Silica's is 9.9 eV against a measured 8.9 (Afanas'ev and Stesmans, 2000), and MgO's barriers on GaN are 2.3 eV for holes and 0.1 for electrons, against a measured 1.2 and 2.8 (Supardan and colleagues, 2019)."], "quench_ps": 13.8, "partly_crystallised": false, "density_g_cm3": 6.747, "optical_permittivity_zz": 3.959, "gap_ev": {"r2scan": 4.171, "hse06": 5.124, "dielectric_dependent_pbe0": 5.893, "dielectric_dependent_pbe0_with_vibrations": 5.713}, "cations": {"Al": {"anions_around": 4.318, "median_bond_angstrom": 1.821}, "Hf": {"anions_around": 6.227, "median_bond_angstrom": 2.151}}, "largest_force_left_ev_angstrom": 0.021, "structure_from_learned_potential": {"lattice_angstrom": [[11.149, 0.0, 0.0], [0.0, 11.149, 0.0], [0.0, 0.0, 11.149]], "sites_fractional": [["O", 0.9947, 0.4453, 0.3795], ["O", 0.4706, 0.9777, 0.172], ["O", 0.0531, 0.2726, 0.7922], ["O", 0.6019, 0.0342, 0.9441], ["Al", 0.625, 0.1742, 0.6303], ["Al", 0.7951, 0.1912, 0.438], ["Al", 0.8461, 0.4658, 0.3152], ["Hf", 0.6456, 0.6399, 0.333], ["O", 0.92, 0.4315, 0.1699], ["O", 0.5923, 0.6898, 0.8519], ["N", 0.4567, 0.9602, 0.4461], ["Hf", 0.5125, 0.3771, 0.8527], ["Hf", 0.8866, 0.7074, 0.5747], ["N", 0.6429, 0.8335, 0.3233], ["O", 0.9856, 0.8182, 0.4555], ["Hf", 0.0932, 0.9193, 0.0251], ["Al", 0.4817, 0.8788, 0.3039], ["O", 0.6724, 0.4018, 0.5161], ["O", 0.4538, 0.4213, 0.1324], ["Al", 0.9716, 0.178, 0.8911], ["O", 0.827, 0.6552, 0.9295], ["Al", 0.9899, 0.2413, 0.6389], ["O", 0.0587, 0.0545, 0.1511], ["Al", 0.9001, 0.5584, 0.8241], ["O", 0.93, 0.8626, 0.0043], ["O", 0.1101, 0.019, 0.3905], ["Al", 0.6134, 0.4414, 0.1208], ["O", 0.9553, 0.4047, 0.6263], ["O", 0.2736, 0.5624, 0.188], ["O", 0.7988, 0.308, 0.3318], ["O", 0.4746, 0.2204, 0.9621], ["N", 0.3543, 0.4967, 0.9031], ["O", 0.0634, 0.5636, 0.8266], ["Al", 0.7232, 0.039, 0.8328], ["O", 0.0698, 0.6479, 0.2532], ["N", 0.9635, 0.7933, 0.7345], ["N", 0.2025, 0.8745, 0.6179], ["O", 0.4044, 0.9388, 0.8134], ["O", 0.8918, 0.1114, 0.3346], ["Hf", 0.3265, 0.1236, 0.889], ["Hf", 0.123, 0.7017, 0.7241], ["Hf", 0.7708, 0.3993, 0.6566], ["O", 0.4938, 0.5077, 0.3548], ["Hf", 0.747, 0.8905, 0.1794], ["O", 0.7381, 0.8817, 0.8379], ["O", 0.6662, 0.0353, 0.686], ["O", 0.3924, 0.77, 0.231], ["O", 0.6721, 0.7988, 0.0471], ["Hf", 0.6176, 0.6739, 0.6718], ["O", 0.6385, 0.2909, 0.7407], ["Hf", 0.1062, 0.4627, 0.2345], ["Al", 0.3557, 0.542, 0.7361], ["Hf", 0.3662, 0.9628, 0.6243], ["O", 0.4649, 0.22, 0.2553], ["N", 0.7242, 0.0653, 0.1592], ["O", 0.4244, 0.3335, 0.4807], ["O", 0.8267, 0.143, 0.8663], ["Hf", 0.3747, 0.3938, 0.2953], ["Al", 0.6731, 0.6364, 0.9806], ["O", 0.4633, 0.1485, 0.62], ["Hf", 0.2985, 0.2562, 0.6205], ["Al", 0.9541, 0.4047, 0.0206], ["O", 0.2951, 0.1417, 0.4654], ["Al", 0.3505, 0.8792, 0.1075], ["O", 0.9684, 0.2403, 0.0452], ["N", 0.5072, 0.5039, 0.6861], ["O", 0.2098, 0.2344, 0.9782], ["Hf", 0.5618, 0.8609, 0.9119], ["O", 0.7369, 0.7995, 0.5813], ["N", 0.6514, 0.1195, 0.4683], ["O", 0.5865, 0.6283, 0.5008], ["Hf", 0.0974, 0.9828, 0.7279], ["Al", 0.2281, 0.7132, 0.2525], ["O", 0.5756, 0.6113, 0.1124], ["O", 0.3502, 0.2896, 0.7944], ["Al", 0.1601, 0.1756, 0.3923], ["O", 0.9938, 0.0825, 0.6397], ["N", 0.2324, 0.4447, 0.6721], ["O", 0.6721, 0.2885, 0.1125], ["O", 0.7072, 0.4954, 0.2372], ["Al", 0.9924, 0.0015, 0.2889], ["Al", 0.8686, 0.8033, 0.8732], ["Hf", 0.1051, 0.46, 0.5289], ["Al", 0.5269, 0.4679, 0.515], ["Al", 0.1373, 0.8731, 0.4671], ["Al", 0.9538, 0.7275, 0.3247], ["O", 0.1173, 0.2624, 0.5295], ["O", 0.107, 0.4405, 0.0337], ["N", 0.4076, 0.7743, 0.9897], ["Hf", 0.5581, 0.1358, 0.1039], ["Al", 0.3197, 0.808, 0.8588], ["O", 0.3112, 0.6932, 0.7496], ["N", 0.7929, 0.5832, 0.6907], ["Hf", 0.6301, 0.9302, 0.5216], ["N", 0.2506, 0.0938, 0.7184], ["N", 0.8297, 0.6319, 0.3811], ["O", 0.5183, 0.8379, 0.6419], ["O", 0.063, 0.0494, 0.8981], ["O", 0.2254, 0.4627, 0.3874], ["Al", 0.1258, 0.1999, 0.1114], ["Hf", 0.1906, 0.3978, 0.8673], ["O", 0.6299, 0.471, 0.9567], ["O", 0.1971, 0.8212, 0.1352], ["O", 0.2825, 0.0034, 0.0207], ["Hf", 0.8237, 0.2146, 0.1787], ["O", 0.2238, 0.7782, 0.3893], ["O", 0.8301, 0.231, 0.5871], ["Hf", 0.3998, 0.5914, 0.0593], ["Hf", 0.4735, 0.1472, 0.4194], ["O", 0.0606, 0.6288, 0.5721], ["O", 0.1651, 0.8344, 0.8694], ["O", 0.8736, 0.419, 0.8902], ["O", 0.918, 0.8663, 0.2439], ["N", 0.169, 0.2711, 0.2517]]}, "structure_after_r2scan": {"lattice_angstrom": [[11.282, -0.263, 0.184], [-0.263, 11.143, -0.059], [0.184, -0.059, 10.997]], "sites_fractional": [["O", 0.9932, 0.445, 0.3866], ["O", 0.4629, 0.9806, 0.1838], ["O", 0.0561, 0.2732, 0.7984], ["O", 0.5962, 0.0285, 0.939], ["Al", 0.6155, 0.1734, 0.6345], ["Al", 0.7944, 0.1869, 0.4361], ["Al", 0.845, 0.465, 0.3174], ["Hf", 0.6486, 0.6373, 0.3277], ["O", 0.9265, 0.4261, 0.1754], ["O", 0.5946, 0.6798, 0.8525], ["N", 0.4624, 0.9473, 0.4559], ["Hf", 0.509, 0.3838, 0.8545], ["Hf", 0.891, 0.7103, 0.5754], ["N", 0.6433, 0.8279, 0.3114], ["O", 0.9907, 0.8146, 0.4506], ["Hf", 0.0914, 0.9156, 0.0297], ["Al", 0.4838, 0.8689, 0.3028], ["O", 0.6749, 0.41, 0.5143], ["O", 0.4515, 0.4225, 0.1294], ["Al", 0.9754, 0.1736, 0.897], ["O", 0.8242, 0.6596, 0.9306], ["Al", 0.9905, 0.2418, 0.6442], ["O", 0.0654, 0.053, 0.1531], ["Al", 0.8955, 0.5555, 0.8319], ["O", 0.9216, 0.868, 0.0112], ["O", 0.103, 0.0212, 0.3917], ["Al", 0.6127, 0.4397, 0.1214], ["O", 0.9613, 0.4027, 0.6373], ["O", 0.2696, 0.5659, 0.1829], ["O", 0.792, 0.3059, 0.3328], ["O", 0.4757, 0.2186, 0.9563], ["N", 0.3581, 0.5026, 0.9061], ["O", 0.0541, 0.5735, 0.8334], ["Al", 0.7254, 0.0435, 0.8352], ["O", 0.0712, 0.6476, 0.2544], ["N", 0.9668, 0.8011, 0.735], ["N", 0.192, 0.8777, 0.6144], ["O", 0.3937, 0.9461, 0.8007], ["O", 0.8876, 0.112, 0.3275], ["Hf", 0.3268, 0.1233, 0.8859], ["Hf", 0.1216, 0.7024, 0.7264], ["Hf", 0.7749, 0.3956, 0.6501], ["O", 0.5, 0.499, 0.3499], ["Hf", 0.7513, 0.8912, 0.1634], ["O", 0.7477, 0.8889, 0.829], ["O", 0.656, 0.0386, 0.6936], ["O", 0.3936, 0.7624, 0.2168], ["O", 0.6683, 0.8065, 0.0327], ["Hf", 0.6265, 0.6599, 0.6719], ["O", 0.6377, 0.2952, 0.7392], ["Hf", 0.1086, 0.4624, 0.2399], ["Al", 0.3567, 0.5475, 0.7376], ["Hf", 0.3464, 0.9758, 0.621], ["O", 0.4649, 0.2184, 0.2572], ["N", 0.7178, 0.0652, 0.1536], ["O", 0.4217, 0.3295, 0.4792], ["O", 0.8297, 0.1483, 0.871], ["Hf", 0.3742, 0.3835, 0.2931], ["Al", 0.6717, 0.6446, 0.9843], ["O", 0.459, 0.1533, 0.6193], ["Hf", 0.2974, 0.2611, 0.6209], ["Al", 0.961, 0.403, 0.0229], ["O", 0.2956, 0.1274, 0.4686], ["Al", 0.353, 0.8827, 0.1032], ["O", 0.9731, 0.2371, 0.0511], ["N", 0.5044, 0.5006, 0.6844], ["O", 0.2122, 0.2322, 0.9794], ["Hf", 0.5592, 0.8583, 0.874], ["O", 0.7449, 0.7983, 0.5711], ["N", 0.6491, 0.1159, 0.4725], ["O", 0.5805, 0.6314, 0.4986], ["Hf", 0.0823, 0.9786, 0.7282], ["Al", 0.2271, 0.7143, 0.2477], ["O", 0.58, 0.6163, 0.1242], ["O", 0.3497, 0.2928, 0.7945], ["Al", 0.1659, 0.1727, 0.3958], ["O", 0.9857, 0.0832, 0.6476], ["N", 0.2333, 0.4454, 0.6755], ["O", 0.6674, 0.2866, 0.11], ["O", 0.7146, 0.4936, 0.2295], ["Al", 0.9879, 0.0038, 0.2899], ["Al", 0.8658, 0.8081, 0.8747], ["Hf", 0.1073, 0.4613, 0.5329], ["Al", 0.5276, 0.4658, 0.5109], ["Al", 0.1373, 0.8764, 0.4603], ["Al", 0.952, 0.7269, 0.3186], ["O", 0.1221, 0.2616, 0.5318], ["O", 0.1128, 0.4381, 0.0359], ["N", 0.4108, 0.7812, 0.9782], ["Hf", 0.5561, 0.131, 0.0978], ["Al", 0.3145, 0.8125, 0.8573], ["O", 0.3061, 0.696, 0.7461], ["N", 0.7978, 0.5795, 0.6924], ["Hf", 0.6292, 0.9245, 0.534], ["N", 0.2417, 0.0986, 0.7176], ["N", 0.8302, 0.6283, 0.3805], ["O", 0.5435, 0.8255, 0.6773], ["O", 0.0601, 0.0455, 0.9025], ["O", 0.2282, 0.4658, 0.3883], ["Al", 0.1284, 0.2001, 0.1155], ["Hf", 0.1987, 0.3935, 0.8727], ["O", 0.6276, 0.4755, 0.9589], ["O", 0.1989, 0.8207, 0.1308], ["O", 0.2857, 0.0042, 0.0201], ["Hf", 0.8158, 0.2189, 0.1745], ["O", 0.232, 0.7928, 0.3804], ["O", 0.836, 0.2316, 0.5819], ["Hf", 0.4068, 0.6026, 0.0663], ["Hf", 0.4763, 0.1374, 0.4183], ["O", 0.0603, 0.6286, 0.5735], ["O", 0.1625, 0.8355, 0.8715], ["O", 0.8712, 0.4186, 0.9039], ["O", 0.9172, 0.8657, 0.2438], ["N", 0.1786, 0.2716, 0.2558]]}, "run_times": ["r²SCAN and HSE06 on the channel's crystal in our DFT code (4 atoms): 11 s on 16 vCPUs (Intel Xeon).", "melt, quench and vibrations of the glass with PET-MAD, 6 runs (114 atoms): 3,104 to 4,281 s each on 4 vCPUs (AMD EPYC).", "r²SCAN relaxation of the glass in our DFT code, 6 runs (114 atoms): 205 to 747 s each on 16 vCPUs (Intel Xeon).", "levels of the glass in our DFT code, once with HSE06 and twice with dielectric-dependent PBE0, 6 runs (114 atoms): 409 to 640 s each on 16 vCPUs (AMD EPYC).", "melt and quench of the insulator on the channel with PET-MAD, 10 runs (295 atoms): 1,463 to 2,541 s each on 16 vCPUs (AMD EPYC).", "r²SCAN relaxation of the stack in our DFT code, 10 runs (385 atoms): 346 to 1,913 s each on 16 vCPUs (AMD EPYC, Intel Xeon)."]}